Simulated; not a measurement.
{"formula": "CaLaSb4", "space_group": "Cmmm", "property": "surface energy and work function", "of": {"face": "(1 1 0)", "terminations": ["CaSb2, with LaSb2 at 2.65 Å beneath it as cut", "LaSb2, with CaSb2 at 2.65 Å beneath it as cut"]}, "method": {"name": "r²SCAN+rVV10 on a slab", "program": "dft", "known_error": "In our r²SCAN tests, work functions were 0.2 eV too low on average and up to 0.7 (37 faces of 16 crystals), and five elements' mean surface energies within 21% of measurement; compounds' are untested."}, "notes": ["The surface stress is rough: in our test on one face of a metal, it went from 0.8 to 1.9 N/m with the mesh and the thickness.", "The cut breaks 5.4 Ca–Sb (3.27 Å), 5.4 La–Sb (3.34 Å) and 5.4 Sb–Sb (3.17 Å) bonds per nm², for the two new faces together.", "The slab's two sides differ, so its energy and stress are their means, and any pair of numbers is in the order of the terminations.", "The slab is bare and stoichiometric. A learned potential (PET-OMat) chose its cut and starting positions, from which r²SCAN+rVV10 relaxed it, with its middle held. A reconstruction may have been missed, and no other thickness was tried.", "The values leave out spin–orbit coupling."], "values": {"mean_surface_energy_J_per_m2": 0.58, "work_function_eV": [3.7, 3.55], "mean_tensile_surface_stress_averaged_over_directions_N_per_m": 0.9, "outer_atoms_move_out_from_slab_middle_A": [{"Ca": -0.06, "Sb": 0.05}, {"La": -0.13, "Sb": 0.03}]}, "structure": {"cell": {"a": 6.339, "b": 9.657, "c": 6.412}, "sites": [["Ca", "2a", 0, 0, 0], ["La", "2c", 0.5, 0, 0.5], ["Sb", "8m", 0.25, 0.25, 0.239]], "relaxed_in": "r²SCAN+rVV10", "starting_structure": "a calculated one from the Alexandria database", "slab": {"atoms": 18, "thickness_A": 15.9, "surface_cell": {"a": 5.78, "b": 6.41, "gamma": 90.0}}}, "ground_state": {"method": "r²SCAN+rVV10", "program": "dft", "energy_above_hull_meV_per_atom": 107, "magnetic_order": "none"}, "notes_on_the_results": {"notes": ["Another cut of this face gives 0.61 J/m²."]}, "run_times": {"this_property": ["The learned potential PET-OMat, first guess at the structure, which DFT may not use (6 atoms): 10 s on 4 vCPUs (AMD EPYC).", "The learned potential PET-OMat, screening and relaxations of candidate slabs, 3 runs (at most 112 atoms): from 35 s (1 face) to 3.6 min (13 faces) on 16 vCPUs, summing to 4.8 min.", "r²SCAN+rVV10 relaxation in a fixed cell, 4 runs (cell with vacuum): from 60 s (24 atoms, 24 k-points, 6 steps) to 3.4 min (24 atoms, 35 k-points, 6 steps) on 16 vCPUs (Intel Xeon), summing to 8.4 min.", "r²SCAN+rVV10 single point, 8 runs: from 21 s (12 atoms, 594 k-points) to 1.7 min (36 atoms, 50 k-points, cell with vacuum) on 16 vCPUs, summing to 6.7 min.", "Together these used 5.3 vCPU-hours.", "These runs were for 4 cuts of its faces together."]}}